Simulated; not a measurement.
{"formula": "La3Ag2Al7", "space_group": "R-3m", "property": "Bader charges", "method": {"name": "r²SCAN, with Bader's analysis of the density", "program": "our DFT code", "known_error": "In our tests on over 100 crystals, our DFT code's and VASP's mean charges of an element differed by 0.01 e in the median, and by about 0.3 e at most, in perchlorates, where our DFT code's match a calculation with all the electrons."}, "notes": ["Sites are numbered by element in the order of the structure's list, and are given only where an element's atoms differ by 0.05 e or more.", "A Bader charge is not an oxidation state: in a salt it's usually smaller, and in an alloy it also counts how the atoms share the space.", "Our own script averages the atoms' charges, and gives any maximum of the density on a bond between two like atoms of a non-metal or metalloid to those atoms.", "Electrons between the atoms, as in an electride, count as an atom's unless the density has a maximum there."], "values": {"mean_charges_e": {"La": 1.22, "Ag": -1.35, "Al": -0.14}, "charges_of_unlike_sites_e": {"La1": 1.44, "La2": 1.11, "Al1": -0.36, "Al2": -0.1}, "mean_basin_volumes_Å3": {"La": 23.4, "Ag": 24.5, "Al": 19.2}}, "structure": {"cell": {"a": 5.7, "c": 27.055}, "sites": [["La", "3a", 0, 0, 0], ["La", "6c", 0, 0, 0.1426], ["Ag", "6c", 0, 0, 0.3362], ["Al", "3b", 0, 0, 0.5], ["Al", "18h", 0.1629, 0.8371, 0.2522]], "relaxed_in": "r²SCAN", "starting_structure": "a calculated one from the Open Quantum Materials Database"}, "ground_state": {"method": "r²SCAN", "program": "our DFT code", "energy_above_hull_meV_per_atom": 0, "magnetic_order": "none"}, "run_times": {"this_property": ["Our DFT code, r²SCAN single point with Bader charges (12 atoms, 392 k-points): 25 s on 4 vCPUs (AMD EPYC)."]}}